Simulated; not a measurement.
{"formula": "InGaAl2O6", "space_group": "C2/c", "property": "quasiparticle band gap", "method": {"name": "G₀W₀ from r²SCAN, without phonons or spin–orbit coupling, but for the values that name the coupling", "program": "dft", "known_error": "In our tests on 25 oxides such as SnO₂, CaO and LaAlO₃, G₀W₀ from r²SCAN missed 12 measured band gaps by 0.4 eV on average, either way, and lay 0.3 above 13 edges of absorption."}, "notes": ["For the gap with spin–orbit coupling, each band edge is moved as the coupling moves it in r²SCAN.", "Excitons absorb light below this gap: by some tens of meV in a covalent semiconductor, by up to several tenths of an eV in an oxide, and by 1 to 4 eV where molecular ions or separate groups, such as NO₂⁻ or VO₄³⁻, hold them.", "The DFT code gives the quasiparticle levels, and our own scripts extrapolate them in plane waves and k-points and interpolate them onto a denser mesh of k-points.", "Coordinates of k are in the reciprocal axes of the conventional cell."], "caution": "Some of these results are doubtful; see the notes after them.", "values": {"band_gap_eV": 4.54, "gap_type": "direct, or nearly so", "valence_top_at": "Γ", "conduction_bottom_at": "Γ", "least_direct_gap_eV": 4.54, "numerical_error_eV": 0.09, "quasiparticle_weight_at_valence_top": 0.79, "quasiparticle_weight_at_conduction_bottom": 0.84, "gap_between_the_same_states_in_r²SCAN_eV": 2.48, "gap_between_the_same_states_with_bare_exchange_eV": 11.6, "band_gap_with_spin_orbit_eV": 4.54, "least_direct_gap_with_spin_orbit_eV": 4.54}, "structure": {"cell": {"a": 8.796, "b": 10.137, "c": 5.746, "beta": 115.26}, "sites": [["In", "4e", 0, 0.1039, 0.25], ["Ga", "4e", 0, 0.8022, 0.25], ["Al", "8f", 0.1332, 0.4234, 0.1808], ["O", "8f", 0.109, 0.252, 0.0839], ["O", "8f", 0.1161, 0.4431, 0.4733], ["O", "8f", 0.1305, 0.073, 0.6706]], "relaxed_in": "r²SCAN", "starting_structure": "a calculated one from the Alexandria database"}, "ground_state": {"method": "r²SCAN", "program": "dft", "energy_above_hull_meV_per_atom": 104, "band_gap_eV": 2.48, "magnetic_order": "none"}, "notes_on_the_results": {"notes": ["Other k-points, in another valley or along a flat band, lie so near an edge in energy that whether the gap is direct is too close to tell. Taken at face value, the valence band is 0.05 eV lower at a point near k = (0.04, 0.42, 0) than at Γ.", "On 32 k-points, with the screening and the empty bands cut off at 100 eV, G₀W₀'s gap is an unconverged 4.02 eV. Extrapolating the mesh, from 16 and 32 points, changes that by −0.01 eV. Extrapolating the basis, by runs with harder PAW files and cutoffs of up to 260 eV on a coarser mesh, and by a remainder that is fitted to higher cutoffs in small cells, changes it by +0.53 eV. The numerical error is about ±0.09 eV, mostly from the basis.", "Spin–orbit coupling changes r²SCAN's gap by under 0.02 eV."]}, "run_times": {"this_property": ["G₀W₀@r²SCAN quasiparticle energies with their ground state, 4 runs (20 atoms): from 10 s (2 k-points, 594 bands, 100 eV screening cutoff) to 39 s (16 k-points, 594 bands, 100 eV screening cutoff) on 4 vCPUs (AMD EPYC), summing to 1.9 min.", "G₀W₀@r²SCAN quasiparticle energies with their ground state, 2 runs (20 atoms): 21 s (32 k-points, 594 bands, 100 eV screening cutoff) and 31 s (2 k-points, 2,306 bands, 260 eV screening cutoff) on 16 vCPUs (AMD EPYC).", "r²SCAN single point with band energies (20 atoms, 36 k-points, bands at 9 k-points): 11 s on 4 vCPUs (AMD EPYC).", "r²SCAN+SOC single point with band energies (20 atoms, 36 k-points, with a search for the band edges over many further k-points): 12 s on 16 vCPUs (AMD EPYC).", "Together these used 25 vCPU-minutes."]}}